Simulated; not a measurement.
{"formula": "Sn3N4", "space_group": "Fd-3m", "property": "the thermal expansion, the Grüneisen parameter, and the volume and bulk modulus when warm", "method": {"name": "quasi-harmonic phonons, starting from the crystal as relaxed in r²SCAN", "program": "The DFT code; the learned potential PET-OMAD; the learned potential PET-MAD; the learned potential PET-OMat", "settings": {"functional": "PBEsol", "axes": false}, "run_in": "PBEsol", "by_quantity": ["bulk modulus: PBEsol, Reuss's bound at 300 K, on the crystal relaxed again in that", "Grüneisen parameter, linear thermal expansion: PBEsol, quasi-harmonic to first order, at 300 K, on the crystal relaxed again in that", "heat capacity: PBEsol, quasi-harmonic to first order, at constant pressure, with the electrons' part, if any, at 300 K, on the crystal relaxed again in that", "mean linear thermal expansion: PBEsol, quasi-harmonic to first order, on the crystal relaxed again in that"], "in_general": "Phonons at a few wavevectors are calculated with the crystal pulled and pushed, after relaxing it in the chosen functional. Grüneisen's relation gives the expansion, at the volume of 0 K. Further anharmonicity and magnetic disorder are left out. For 50 simple crystals at 300 K, PBEsol and r²SCAN were typically 5–10% off measurement, and one time in ten a quarter off (Adachi, 2009; Corruccini and Gniewek, 1961; others). The DFT code gives the forces and stresses. Our own scripts take the compliance and the phonons by finite differences, and sum over the modes. Learned potentials, on structures that they relaxed, usually guide the choice of wavevectors and swelling.", "caveats": ["Learned potentials only chose its wavevectors and screened its stability.", "This first-order formula was chosen here over the full quasi-harmonic one because it matched measured expansions better, and this crystal may have been among those compared."]}, "caution": "Some of these results are doubtful; see the notes after them.", "values": {"mean_linear_thermal_expansion_at_300_K_by_PBEsol_in_10⁻⁶/K": 5.5, "mean_linear_thermal_expansion_from_300_to_1000_K_by_PBEsol_in_10⁻⁶/K": 6.9, "mean_Grüneisen_parameter_at_300_K_by_PBEsol": 1.21, "thermal_pressure_coefficient_at_300_K_by_PBEsol_in_MPa/K": 2.83, "Reuss_bulk_modulus_at_300_K_by_PBEsol_in_GPa": "170.5 (and 177.4 at 0 K without vibrations)", "heat_capacity_at_constant_pressure_at_300_K_by_PBEsol_in_J/(K·mol_of_atoms)": 18.8, "volume_at_300_K_with_vibrations_by_PBEsol_in_Å³_per_atom": "13.32 (and 13.20 without them)", "mean_linear_thermal_expansion_at_300_K_in_the_full_quasi-harmonic_approximation_by_PBEsol_in_10⁻⁶/K": 5.6, "share_of_the_positive_part_of_the_expansion_at_300_K_that_modes_with_a_negative_Grüneisen_parameter_cancel_by_PBEsol_in_%": 0}, "structure": {"origin_choice": 2, "cell": {"a": 9.037}, "sites": [["Sn", "8a", 0.125, 0.125, 0.125], ["Sn", "16d", 0.5, 0.5, 0.5], ["N", "32e", 0.259, 0.259, 0.259]], "relaxed_in": "r²SCAN", "starting_structure": "a calculated one from the Materials Project"}, "notes_on_the_results": {"notes": ["Thermal expansion, quasi-harmonic to first order, in the DFT code with PBEsol, after relaxing the crystal again in that method, to 13.20 Å³ per atom. The phonons are frozen waves at one special wavevector, in a supercell of 28 atoms, with the crystal pulled and pushed by up to 0.8%. The wavevectors were chosen by the learned potentials PET-OMAD and PET-MAD, which give 6.3 and 5.2 × 10⁻⁶/K for the mean coefficient, on structures that the potentials relaxed and DFT didn't. In our tests such a set typically missed a denser one's mean coefficient by 1%, and one time in ten by 4%.", "At 300 K the mean linear coefficient is 5.5 × 10⁻⁶/K. The mean coefficient is 1.8 at 100 K, 4.0 at 200 K, 6.3 at 400 K, 6.7 at 500 K, 7.2 at 700 K, 7.4 at 1000 K and 7.5 at 1300 K, and averages 6.9 from 300 to 1000 K. The modes and the stiffness are kept as at 0 K, so a real crystal's coefficient usually rises further when hot.", "At 300 K the coefficient is the mean Grüneisen parameter, 1.21, times the heat capacity, 2.34 J/(K cm³), over three times the bulk modulus, 172.4 GPa by Reuss's bound, all at the volume that zero-point motion gives at 0 K. The first two multiply to the thermal pressure coefficient, by which the pressure rises at fixed volume: 2.83 MPa/K. The full quasi-harmonic approximation, which lets the crystal soften as it swells and here, as a simplification, takes each frequency as a straight line in the strain, gives 5.6 × 10⁻⁶/K, and in insulators tends to overshoot.", "The lowest third of the modes, at 147 cm⁻¹ on average and with 95% of their kinetic energy on Sn, have a Grüneisen parameter of 0.94, and add 1.8 × 10⁻⁶/K to the mean coefficient. For the middle third (70% on N, and so perhaps on both sides of a gap in the spectrum) those are 1.30 and 2.0, and for the highest (586 cm⁻¹, 97% on N) 1.57 and 1.7. In our test, a finer set of wavevectors typically moved such a parameter by under 0.1, but by up to 0.4, and a frequency by up to 6%. No mode at these wavevectors has a negative Grüneisen parameter.", "Zero-point motion changes the static crystal's volume by +0.68%, and warming to 300 K by a further +0.25%, which makes 13.32 Å³ per atom. That takes the bulk modulus from the static crystal's 177.4 GPa to 170.5. The heat capacity at 300 K is 18.7 J/(K·mol of atoms) at constant volume, and 18.8 at constant pressure.", "The calculated modes' frequencies follow, in cm⁻¹ at the volume of 0 K, with each one's Grüneisen parameter under an even pressure in brackets. At X: 2 × 101 (0.38), 2 × 109 (0.34), 2 × 145 (1.09), 2 × 148 (1.06), 2 × 151 (1.04), 2 × 184 (1.63), 2 × 194 (1.07), 2 × 222 (1.57), 2 × 253 (1.22), 2 × 399 (1.14), 2 × 421 (1.31), 2 × 445 (1.34), 2 × 452 (1.22), 2 × 495 (1.23), 2 × 509 (1.23), 2 × 537 (1.18), 2 × 545 (1.13), 2 × 575 (2.05), 2 × 582 (2.06), 2 × 654 (1.83), 2 × 701 (1.67).", "In DFT the crystal is stable at the wavevectors that were calculated, near the volume that zero-point motion gives it, and hasn't been tested elsewhere. It is stable throughout the zone in the learned potentials PET-OMAD, PET-MAD and PET-OMat, on structures that the potentials relaxed and DFT didn't. Left out are defects, melting and other changes of phase, and any anharmonicity beyond the modes' shift with strain."], "on_the_method": {"caveats": ["The wavevectors were chosen by the learned potentials PET-OMAD and PET-MAD, which give 6.3 and 5.2 × 10⁻⁶/K for the mean coefficient, on structures that the potentials relaxed and DFT didn't. In our tests such a set typically missed a denser one's mean coefficient by 1%, and one time in ten by 4%.", "For the middle third (70% on N, and so perhaps on both sides of a gap in the spectrum) those are 1.30 and 2.0, and for the highest (586 cm⁻¹, 97% on N) 1.57 and 1.7. In our test, a finer set of wavevectors typically moved such a parameter by under 0.1, but by up to 0.4, and a frequency by up to 6%."]}}, "run_times": {"this_calculation": ["PBEsol single point, 10 runs (14 atoms): from 3 s (4×4×4 k-mesh) to 4 s (7×7×7 k-mesh) on 4 vCPUs (AMD EPYC), summing to 32 s.", "PBEsol single point, 8 runs (28 atoms, 150 k-points): 18 to 35 s each on 16 vCPUs, summing to 3.0 min.", "PBEsol relaxation (14 atoms, 5×5×5 k-mesh, 4 steps): 5 s on 4 vCPUs (AMD EPYC).", "The learned potential PET-OMAD, relaxation, and quasi-harmonic phonons in supercells (14-atom unit cell): 56 s on 4 vCPUs (Intel Xeon).", "The learned potential PET-MAD, relaxation, and quasi-harmonic phonons in supercells (14-atom unit cell): 54 s on 4 vCPUs (Intel Xeon).", "The learned potential PET-OMat, relaxation, and quasi-harmonic phonons in supercells (14-atom unit cell): 55 s on 4 vCPUs (Intel Xeon).", "Together these used 61 vCPU-minutes."]}}